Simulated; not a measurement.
{"formula": "Ag2CdGeTe2Se2", "space_group": "C2", "property": "point defect", "of": {"defect": "Se on Te's site"}, "method": {"name": "HSE06 supercell at one k-point, with the atoms held where r²SCAN+rVV10 left them after a search in PBEsol, and corrected for its size", "program": "VASP 6.6.1, with our DFT code for the band gap and the permittivities, and pydefect 0.10.1 for the correction"}, "notes": ["An electron that might trap itself beside it wasn't sought. Only the nearest neighbours are listed, so longer bonds may be left out.", "The remaining notes are on the crystal's structure and ground state.", "The ground state's two gaps alone don't show whether spin–orbit coupling has inverted the bands.", "r²SCAN+rVV10 puts Cu's and Ag's filled d levels too high, so such a compound's gap is typically 0.6 to 1.1 eV too narrow, and can close.", "With spin–orbit coupling a gap in r²SCAN+rVV10 is usually too narrow, unless the bands are inverted, so it needn't be nearer the real one than the gap without."], "caution": "Some of these results are doubtful; see the notes after them.", "values": {"host_band_gap_eV": 0.8, "stable_charges": [0], "transition_levels": []}, "structure": {"cell": {"a": 13.625, "b": 6.096, "c": 6.067, "beta": 115.02}, "sites": [["Ag", "4c", 0.2481, 0, 0.2837], ["Cd", "2a", 0, 0.5347, 0], ["Ge", "2b", 0, 0.0522, 0.5], ["Te", "4c", 0.1307, 0.7986, 0.8459], ["Se", "4c", 0.114, 0.2608, 0.3693]], "relaxed_in": "r²SCAN+rVV10", "starting_structure": "a calculated one from the Open Quantum Materials Database"}, "ground_state": {"method": "r²SCAN+rVV10", "program": "our DFT code", "energy_above_hull_meV_per_atom": 34, "magnetic_order": "none"}, "notes_on_the_results": {"notes": ["Charges from +2 to −2 were calculated, in a supercell of 48 atoms whose images lie 11.5 Å apart. There, at one mean-value k-point, away from Γ, VASP relaxed 16 defect structures with PBEsol, and then, with r²SCAN+rVV10, the best at each charge that the defect held. A relaxation stops, often at its first step in the second functional, once it is predicted to gain under 4 meV more in the first or 8 meV in the second, and that gain is counted. One that runs out of steps may have up to 50 meV left. The size correction (after Kumagai and Oba) uses a static permittivity of 11.1 to 12.1 by axis, from our DFT code's perturbation theory with r²SCAN. That functional gives this crystal a direct gap of only 0.35 eV, so the permittivity is a rough one, from a coarse k-mesh that avoids the points of high symmetry.", "VASP then ran HSE06 on one of the defect's structures and on the perfect cell, with the atoms held. Those are the states that were stable in r²SCAN or might become so, and the hybrid hasn't tested any other charge. The valence-band top is the perfect cell's highest level, moved by r²SCAN's step from its k-point to the true top, and the gap of 0.8 eV is HSE06's by our DFT code. These values leave out spin–orbit coupling, which narrows the ground state's gap by 0.11 eV.", "The defect is neutral at every Fermi level, with no level found in the gap. No positive state was found to be stable in the gap. No negative state was found to be stable in the gap.", "Counting from the valence-band top, the study from r²SCAN+rVV10's energies, in the same gap, has no level in the gap.", "At a charge of 0, it has 1 Ge at 2.42 Å, 2 Ag at 2.62 to 2.71 Å and 1 Cd at 2.70 Å, where Te had 1 Ge at 2.61 Å, 2 Ag at 2.74 to 2.79 Å and 1 Cd at 2.84 Å."], "on_the_method": {"known_error": "This sort of defect wasn't checked systematically, but donors' levels deeper than 0.1 eV were 0.3 eV from measured ones on average, and anion vacancies' 0.5 eV."}}, "run_times": {"this_property": ["Our DFT code, r²SCAN single point, 2 runs (8 atoms): 8 s (48 k-points) and 28 s (180 k-points) on 4 vCPUs (Intel Xeon 6975P-C).", "Our DFT code, r²SCAN single point with band energies, 2 runs (8 atoms, 96 k-points): 15 s (bands at 5 k-points) and 68 s (bands at 185 k-points) on 4 vCPUs (Intel Xeon 6975P-C).", "Our DFT code, HSE06 single point with band energies (8 atoms, 75 k-points, bands at 2 k-points): 2.5 min on 16 vCPUs (AMD EPYC).", "Our DFT code, HSE06 single point (8 atoms, 75 k-points): 2.0 min on 16 vCPUs (AMD EPYC).", "Our DFT code, r²SCAN single point with band energies (8 atoms, 75 k-points, bands at 4 k-points): 16 s on 4 vCPUs (AMD EPYC).", "Our DFT code, r²SCAN DFPT permittivity and Born charges with their ground state (8 atoms, 32 k-points): 2.2 min on 16 vCPUs (AMD EPYC).", "Our DFT code, r²SCAN DFPT Γ-point phonons with their ground state (8 atoms, 32 k-points): 26 s on 16 vCPUs (AMD EPYC).", "pydefect, finite-size charge corrections, 14 runs: 2 to 3 s each on 4 vCPUs (AMD EPYC), summing to 33 s.", "Its runs, timed or not, include those on the perfect crystal, and the semilocal search for the defect's structures."]}}